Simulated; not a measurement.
{"formula": "Ag3NbS4", "space_group": "P-43m", "property": "point defect", "of": {"defect": "interstitial S"}, "method": {"name": "r²SCAN+rVV10 supercell at one k-point, searched from several starting structures in PBEsol, corrected for its size, and set against HSE06's band edges", "program": "VASP 6.6.1, with our DFT code for the band edges and the permittivity, and pydefect 0.10.1 for the correction"}, "notes": ["Charges from +2 to −2 were calculated, in a supercell of 48 atoms whose images lie 10.4 Å apart. There, at one mean-value k-point, away from Γ, VASP relaxed 17 defect structures with PBEsol, and then, with r²SCAN+rVV10, the best at each charge that the defect held. A relaxation stops, often at its first step in the second functional, once it is predicted to gain under 4 meV more in the first or 8 meV in the second, and that gain is counted. One that runs out of steps may have up to 50 meV left. The size correction (after Kumagai and Oba) uses a static permittivity of 5.2.", "The remaining notes are on the crystal's structure and ground state.", "r²SCAN+rVV10 puts Cu's and Ag's filled d levels too high, so such a compound's gap is typically 0.6 to 1.1 eV too narrow, and can close."], "caution": "Some of these results are doubtful; see the notes after them.", "structure": {"cell": {"a": 5.988}, "sites": [["Ag", "3c", 0, 0.5, 0.5], ["Nb", "1b", 0.5, 0.5, 0.5], ["S", "4e", 0.2741, 0.2741, 0.2741]], "relaxed_in": "r²SCAN+rVV10", "starting_structure": "a calculated one, made by putting other elements into a structure from the Materials Project or the Crystallography Open Database and relaxing it with the learned potential PET-OMat"}, "values": {"host_band_gap_eV": 2.56, "stable_charges": [0, -1], "further_charges_may_be_stable": true, "transition_levels": [{"charges": "0/-1", "above_valence_band_eV": 2.11, "below_conduction_band_eV": 0.45}], "formation_energy_with_fermi_level_at_valence_band_top_eV": {"0": 1.29, "-1": 3.4, "-2": 6.2}, "formation_energy_with_fermi_level_in_mid_gap_eV": 1.29, "growth_for_these_energies": {"favours_the_defect": "most", "chemical_potentials_from_elements_at_0_K_eV": {"S": -0.08}, "in_equilibrium_with": ["the phases into which the crystal would decompose, in its place", "solid Ag₂S from the Materials Project", "solid AgS₂ (structure by analogy)"]}, "opposite_growth": {"chemical_potentials_from_elements_at_0_K_eV": {"S": -0.26}, "in_equilibrium_with": ["the phases into which the crystal would decompose, in its place", "solid AgNbS₃ (structure by analogy)", "solid AgNbS₂ from OQMD"], "adds_to_formation_energy_eV": 0.19}, "unpaired_electrons": {"0": 0, "-1": 1}, "capture_of_a_carrier": {"charge_before": -1, "captures": "hole", "zero_phonon_line_eV": 2.11, "relaxation_energy_eV": 0.12, "mean_phonon_energy_meV": 35, "huang_rhys_factor": null, "classical_barrier_to_nonradiative_capture_eV": 8.13, "emission_peak_if_radiative_eV": 1.99, "emission_width_at_300_K_eV": 0.2}}, "ground_state": {"method": "r²SCAN+rVV10", "program": "our DFT code", "energy_above_hull_meV_per_atom": 41, "magnetic_order": "none"}, "notes_on_the_results": {"notes": ["Aligned by the mean electrostatic potential, HSE06's valence-band top lies 0.41 eV below r²SCAN+rVV10's, and its conduction-band bottom 0.31 eV above r²SCAN+rVV10's, whose gap is 1.84 eV with the supercell's settings. Unless it is said below, a deep level stays put while those edges move, so its depth changes by that edge's shift.", "It isn't clear whether one of its orbitals shifts with a band edge from r²SCAN to HSE06, which leaves its donor level (between 2.24 and 2.56 eV below the conduction-band bottom) unsettled.", "At a charge of −1, with one unpaired electron and 77% of the atoms' spin on one Nb, it has 1 S at 2.05 Å and 1 Ag at 2.47 Å, and one S atom has moved 0.9 Å away from it. At a charge of 0, it has 1 S at 2.04 Å and 1 Ag at 2.45 Å, and one S atom has moved 0.9 Å away from it. At a charge of +1, with one unpaired electron, it has 1 S at 2.02 Å and 1 Ag at 2.43 Å, and one S atom has moved 0.9 Å away from it.", "At a charge of −2 it or the atoms near it can rearrange, but the best such structure that was found misses being stable by 0.24 eV where it comes nearest: it has 3 Ag at 2.55 to 2.59 Å and 1 Nb at 2.76 Å.", "These energies put the crystal 41 meV per atom above its competing phases of other formulas, so it is taken as level with them, which narrows the chemical potentials' range or fixes them. From its element at 0 K, whatever else that would form, it costs 0.08 eV less.", "At a charge of −1 the defect can capture a hole from the valence-band top, which frees 2.11 eV. The atoms then move, by 2.8 amu^½ Å in mass-weighted distance, and give 0.12 eV to phonons, so the emission peaks at 1.99 eV. By the forces that set off that motion, the phonons' mean energy is 35 meV, and so the Huang–Rhys factor is 3.5. That makes the band 0.15 eV wide at half its height in the cold, and 0.20 eV at 300 K. The two states' parabolas cross 8.1 eV up, which is the classical barrier to capture without light. Any error in HSE06's gap passes into these energies. Stiff modes rule the phonons' mean energy, and far softer ones the atoms' motion, so that Huang–Rhys factor can't be trusted. In our tests in GaN, this method's emission peaks were 0.15 to 0.9 eV too low.", "The energy at a charge of +1 turns on whether one of its orbitals shifts with a band edge from r²SCAN to HSE06, so neither that nor its levels are settled. Whether a charge more positive than 0 is stable isn't known, since that turns on an energy that this method can't give.", "These numbers aren't settled, and are only for information. With the Fermi level at the valence-band top, the formation energy came out at 1.69 eV at a charge of +2 and 0.97 eV at +1. Counted from the valence-band top, the runs put the level (+1/0) at 0.32 eV.", "Each charge's spin was chosen at a k-point that splits degenerate levels, and in PBEsol unless another came close there, so a higher one may be the true one. Only its likeliest places were calculated, so a lower one may have been missed. Only the nearest neighbours are listed, so longer bonds may be left out. HSE06 often makes so wide a gap too narrow, by a few tenths of an eV or, in the widest, by over 2 eV, so levels may lie further from one edge or both than is given, and one just inside the true gap may be missed. The edges' error also passes into the formation energies of charged states, and of those with a shallow or localised carrier."], "on_the_method": {"known_error": "This sort of defect wasn't checked systematically, but donors' levels deeper than 0.1 eV were 0.4 eV from measured ones on average, and anion vacancies' 0.6 eV; formation energies were 0.5 eV off for Schottky and Frenkel pairs, nearly all in halides, and a like calculation of neutral oxygen vacancies was 0.8 eV off."}}, "run_times": {"this_property": ["Our DFT code, r²SCAN single point, 2 runs (8 atoms): 8 s (54 k-points) and 12 s (256 k-points) on 4 vCPUs (AMD EPYC).", "Our DFT code, r²SCAN single point with band energies, 2 runs (8 atoms, 54 k-points): 11 s (bands at 19 k-points) and 13 s (bands at 13 k-points) on 4 vCPUs (AMD EPYC).", "Our DFT code, HSE06 single point with band energies (8 atoms, 54 k-points, bands at 2 k-points): 43 s on 16 vCPUs (AMD EPYC).", "Our DFT code, r²SCAN single point with band energies (8 atoms, 5×5×5 k-mesh, bands at 4 k-points): 6 s on 4 vCPUs (Intel Xeon).", "Our DFT code, r²SCAN DFPT Γ-point phonons, permittivity and Born charges with their ground state (8 atoms, 5×5×5 k-mesh, further k-points of its own for the field's response): 26 s on 16 vCPUs (AMD EPYC).", "pydefect, finite-size charge corrections, 23 runs: 2 to 6 s each on 4 vCPUs (AMD EPYC), summing to 66 s.", "Its runs, timed or not, include those on the perfect crystal, and any on an element, but not those behind its hull of competing phases."]}}